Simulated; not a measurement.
{"formula": "Pd2AgSb2", "space_group": "C2/m", "property": "optical response and colour of a metal", "method": {"name": "r²SCAN", "program": "dft", "known_error": "In our tests on 21 metals, its reflectance near 633 nm missed the measured one by 4 percentage points in the median, but by 19 to 28 in copper, TiN and AuAl₂, and in an earlier test by 38 in VN."}, "notes": ["The spectrum is that of independent particles, without local fields or spin–orbit coupling. The free electrons' damping isn't calculated, but taken as 0.1 eV. The transitions between bands are smeared by 0.1 eV, and their lifetimes, which would smooth peaks and dips, are left out.", "A reflectance is a flat surface's at normal incidence, and the colour is that of its mirror reflection in daylight. They and ε are means over polarisations. The film is free-standing and has that mean ε, and the sunlight is AM1.5G. The sphere is far smaller than the wavelength, and a value for a range is a mean over photon energy.", "r²SCAN puts the filled d bands of Ag too high, so any transitions from them begin too low, in a true metal by some tenths of an eV.", "The lowest plasmon is taken as the first energy at which ε₁ rises through zero with an ε₂ under 2, or under 5 if that zero is sharp. The strongest peak of energy loss can lie far higher. Over 8 eV ε₁ often grazes zero, so the plasmon can be many eV wide, and another zero could have counted. Its energy hasn't been tested against measurement."], "structure": {"cell": {"a": 8.657, "b": 4.319, "c": 5.475, "beta": 95.09}, "sites": [["Pd", "4i", 0.3113, 0, 0.1917], ["Ag", "2a", 0, 0, 0], ["Sb", "4i", 0.364, 0, 0.6931]], "relaxed_in": "r²SCAN", "starting_structure": "a calculated one from the Alexandria database"}, "values": {"unscreened_plasma_energy_of_free_electrons_eV": 5.03, "least_unscreened_plasma_energy_over_polarisations_eV": 4.22, "polarisation_of_plasmon_and_onset": "in the direction in which the crystal conducts best", "lowest_plasmon_eV": 13.24, "interband_onset_eV": null, "reflectance_percent": {"450 nm": 57, "550 nm": 62, "633 nm": 68, "650 nm": 68}, "permittivity_at_633_nm": {"ε1": -12, "ε2": 16}, "interband_ε2": {"0.5 eV": 72, "0.75 eV": 53, "1 eV": 44, "1.25 eV": 39, "1.5 eV": 28, "2 eV": 15, "3 eV": 7.4, "5 eV": 6.6}, "plasmonic_quality_−ε1/ε2_at_633_nm": 0.75, "colour_CIELAB": {"L*": 83, "a*": 2, "b*": 5, "C*": 5}, "sunlight_absorbed_by_an_opaque_piece_percent": 33, "daylight_through_a_10_nm_film_percent": 29, "width_of_hyperbolic_range_eV": 0.0, "absorption_of_a_small_sphere_in_water_um2_per_um3": {"400 to 700 nm": 22, "700 to 1350 nm": 4.0}, "mean_interband_ε2_from_800_to_2500_nm": 45}, "ground_state": {"method": "r²SCAN", "program": "dft", "energy_above_hull_meV_per_atom": 96, "magnetic_order": "none"}, "notes_on_the_results": {"notes": ["The free electrons' plasma energy is 5.03 eV (5.6 at 24° from c, 5.2 along b and 4.2 at 29° from a). The plasmon is given for light polarised in the direction in which the crystal conducts best. With the transitions between bands, the lowest plasmon lies at 13.24 eV, where that polarisation's ε₁ rises through zero and ε₂, with the free electrons' part, is 1.4.", "For light polarised in the direction in which the crystal conducts best, the ε₂ of the transitions between bands is already over 1 at 0.3 eV, the lowest energy that is looked at, so no onset is given. A clear window, in which it stays under 1 just above the plasmon, is looked for only where the plasmon lies under 5 eV.", "At 633 nm, by axis, ε is −20 + 16i at 14° from c, −8.8 + 19i at 19° from a and −7.6 + 14i along b. Depending on the polarisation, the reflectance runs from 61 to 78%, a contrast of 17 points.", "The absorption of a small sphere of it in water has no strong, clear peak between 0.5 and 5 eV, but rises to 74 μm² per μm³ by 5 eV. The sphere's plasmon needs ε₁ near −3.5 and a small ε₂.", "From 3.11 eV to 4.75 eV, ε₁ is negative for one polarisation and positive for another. But to count as hyperbolic it has to be larger in size than ε₂ in both, and no such range is 0.05 eV wide. Within that stretch it comes nearest at 3.56 eV, where ε is −2.7 + 5.7i at 38° from c and 1.9 + 7.9i along b."]}, "run_times": {"this_property": ["r²SCAN single point with independent-particle optics (5 atoms, 600 k-points, 300-point k-mesh for the optics, 84 bands, k·p interpolation between the k-points): 95 s on 4 vCPUs (Intel Xeon)."]}}